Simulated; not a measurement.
{"formula": "CaCuZnAl", "space_group": "R3m", "property": "orbital make-up of the electronic states", "method": {"name": "r²SCAN, with Löwdin's projections of the states", "program": "our DFT code", "known_error": "In our tests on 61 crystals, our DFT code and VASP agreed within 0.05 eV on a centre and 1 point on a share nine times in ten, but another choice of orbitals often changes a share by 10 to 60% of itself, and typically moves a centre by 0.1 eV, or by 0.3 for an early metal's d and 0.7 for a metal's p."}, "notes": ["Our DFT code projects the states on free atoms' orbitals, made orthogonal by Löwdin's method, and our own script averages over energy, so counts and shares are approximate.", "A shell's centre is the mean energy of the middle 80% of its filled states, over all its element's atoms, and its marks are the means around their 10% and 90% points. Its count includes its share of the bonds, so a formally empty shell has one too.", "In our tests against measurement (in arXiv:1505.05245 and arXiv:2007.11150), r²SCAN put the d states of Zn and Cd 1.6 to 3.2 eV too high.", "Energies are from the Fermi level, and states are counted down to −12 eV, or −17 for Zn 3d and Al 3p. A shell may have gaps between its marks, so its centre is a mean and needn't be a level. Weight in a distant band can pull a mark far out, and the centre too.", "Densities of states are of both spins, and are converged to about 5%, except beside narrow peaks and in dips. Those at the Fermi level are averaged over about 0.1 eV, so beside a steep edge they take in its tail.", "The rest of the states lies in shells that aren't named, such as most elements' outer s, or in no orbital, as between the atoms. Most metals' empty p shells aren't projected on, so their neighbours' counts and shares take in part of that weight.", "The empty d shell of Ca is projected on for the shares, and not for the counts.", "The d shell of Ca is wide enough to take in part of the neighbours' states, so its weight at the Fermi level can be too high."], "values": {"filled_shells": {"Cu 3d": {"electrons_per_atom": 9.8, "centre_eV": -3.6, "lower_mark_eV": -4.3, "upper_mark_eV": -3.0}, "Zn 3d": {"electrons_per_atom": 10.0, "centre_eV": -7.74, "lower_mark_eV": -7.9, "upper_mark_eV": -7.5}, "Al 3p": {"electrons_per_atom": 3.4, "centre_eV": -2.68, "lower_mark_eV": -6.4, "upper_mark_eV": -0.6}}, "states_at_the_fermi_level_per_eV_per_atom": 0.38, "mean_states_per_eV_per_atom_in_ranges_from_the_fermi_level": {"−1.5 to 0 eV": 0.39, "−0.3 to 0 eV": 0.31, "0 to 0.3 eV": 0.48, "0 to 1.5 eV": 0.46}, "shares_at_the_fermi_level_percent": {"Ca 3d": 32, "Al 3p": 26, "Cu 3d": 4, "Zn 3d": 1, "the rest": 38}, "states_at_the_fermi_level_per_eV_per_atom_of_its_element": {"Ca 3d": 0.48, "Cu 3d": 0.067, "Zn 3d": 0.009, "Al 3p": 0.39}}, "structure": {"cell": {"a": 4.258, "c": 15.322}, "sites": [["Ca", "3a", 0, 0, 0], ["Cu", "3a", 0, 0, 0.1904], ["Zn", "3a", 0, 0, 0.8021], ["Al", "3a", 0, 0, 0.5153]], "relaxed_in": "r²SCAN", "starting_structure": "a calculated one from the Alexandria database"}, "ground_state": {"method": "r²SCAN", "program": "our DFT code", "energy_above_hull_meV_per_atom": 45, "magnetic_order": "none"}, "notes_on_the_results": {"notes": ["Within 1.5 eV of the Fermi level the density of states, per eV and atom and averaged over about 0.1 eV, is highest (0.57) at +1.00 eV. Within 1.5 eV of the Fermi level it is lowest (0.30) at −0.15 eV."]}, "run_times": {"this_property": ["Our DFT code, r²SCAN single point with density of states, 2 runs (4 atoms, 10×10×10 k-mesh, 18×18×18 k-mesh for the density of states): 50 to 51 s each on 4 vCPUs (AMD EPYC).", "Of these, the runs added for the analysis of the shells (methods run: r²SCAN) used 3.4 vCPU-minutes.", "Of these, the runs added for the analysis of the Fermi level (methods run: r²SCAN) used 3.3 vCPU-minutes.", "A calculation may also rest on runs that weren't added for it."]}}